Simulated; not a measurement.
{"formula": "CoB", "space_group": "Pnma", "property": "relaxed structure and ground state", "method": {"name": "LDA", "program": "dft", "in_general": "The crystal is relaxed with density functional theory in a plane-wave PAW code, using LDA, the local density approximation, with spin. DFT starts from a learned potential's guess (PET-MAD or PET-OMat) where that lies near the starting structure, and from the starting structure too where the guess goes far. A few collinear magnetic orders are tried wherever a moment survives, and the relaxation keeps the starting symmetry unless such an order lowers it. All this is at 0 K, for perfectly ordered crystals, without zero-point energy, spin–orbit coupling, a Hubbard U or long-range dispersion forces.", "caveats": ["Its PAW files were made for PBE, and in tests two programs' LDA formation energies typically differed by 0.01 eV per atom, and by 0.02 in oxides."]}, "structure": {"cell": {"a": 5.031, "b": 3.029, "c": 3.849}, "sites": [["Co", "4c", 0.1766, 0.25, 0.1286], ["B", "4c", 0.0325, 0.25, 0.6265]], "relaxed_in": "LDA", "starting_structure": "a measured one from the Crystallography Open Database", "before_relaxation": {"space_group": "Pnma", "cell": {"a": 5.243, "b": 3.037, "c": 3.948}, "sites": [["Co", "4c", 0.18, 0.25, 0.125], ["B", "4c", 0.037, 0.25, 0.64]]}}, "values": {"volume_Å3_per_atom": 7.33, "density_g_per_cm3": 7.9, "formation_energy_eV_per_atom": -0.517, "band_gap_eV": 0.0, "magnetic_order": "none"}, "measured": ["Measured at an unlisted temperature: a = 5.243 Å, b = 3.037 Å and c = 3.948 Å (Wyckoff, Crystal Structures, volume 1, 1963; COD 9008945). The relaxed volume is 6.7% smaller. In the measured cell, the relaxed fractional coordinates put every atom within 0.06 Å of its measured place."], "notes_on_the_results": {"notes": ["Relaxed CoB: space group Pnma, 8 atoms in the primitive cell, 7.33 Å³ per atom, 7.90 g/cm³", "Neighbours: Co has 7 B at 2.04 to 2.11 Å and 8 Co (2 at 2.54, 4 at 2.56 and 2 at 2.68 Å). B has 2 B at 1.83 Å (112° apart) and 7 Co at 2.04 to 2.11 Å.", "Formation energy: −0.517 eV per atom, from ferromagnetic hcp Co (space group P6_3/mmc) and α-rhombohedral B (space group R-3m).", "Magnetism: no moments. No lower state came from starting with parallel or opposed spins.", "Band gap (LDA): none, as the valence and conduction bands overlap, by at least 0.19 eV. The density of states at the Fermi level, averaged over about 0.1 eV, is 0.09 per eV per atom."]}, "run_times": {"this_calculation": ["LDA single point, 10 runs (8 atoms): from 5 s (160 k-points, spin-polarised) to 11 s (1,386 k-points) on 4 vCPUs (AMD EPYC), summing to 80 s.", "LDA single point, 2 runs (16 atoms, spin-polarised, light settings): 6 s (288 k-points) and 6 s (280 k-points) on 16 vCPUs (AMD EPYC).", "LDA relaxation (8 atoms, 630 k-points, 7 steps): 9 s on 4 vCPUs (AMD EPYC).", "LDA single point with band energies, 3 runs (8 atoms, 756 k-points): from 5 s (bands at 17 k-points) to 13 s (bands at 550 k-points) on 4 vCPUs (AMD EPYC), summing to 24 s.", "LDA single point with band energies, 2 runs (8 atoms, 756 k-points): 9 s (bands at 950 k-points) and 10 s (bands at 951 k-points) on 16 vCPUs (AMD EPYC).", "Together these used 16 vCPU-minutes."]}}